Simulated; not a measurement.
{"series": "infrared bands: dissociative adsorption, as the site's atoms change (reaction: H₂O(g) → OH* + H*; crystal: Si; face: (001)-2×1; cover of the other sites: H; site: the two atoms of one dimer)", "what_changes": "the site's atoms", "about": "These values are gathered from the members' own records, and the series may have further members that aren't given here. A pair of members is compared in the methods that have both. The methods disagree on it if two put it in opposite orders, each by more than any stated margin, and it's otherwise too close to tell if one is within that margin. Signs are counted likewise. A percentage is null where the mean size is within the margin. Agreement between methods doesn't show that they're right.", "quantities": [{"quantity": "the harmonic wavenumber of the mean O–H stretch of OH on A, after the step, in cm⁻¹", "methods_and_checks": ["Plane-wave PAW DFT on slabs in VASP 6.6.1, with each method's force constants at its own minimum, for the atoms around the named group alone. In the quantity's name, M stands for an added group's central atom, A for one of the face's own atoms other than C, N, O or a chalcogen, and Hal for a halogen. A mean is over r²SCAN+rVV10's modes of that motion, by our code's assignment, whatever their phase or intensity, so neither it nor a highest mode need be where a member's band peaks. The other methods' modes are matched to those. Anharmonicity, which these values lack, lowers a stretch of H by about 4%, or more if it's hydrogen-bonded. Against 31 measured bands of groups on semiconductors, r²SCAN+rVV10's wavenumbers (with anharmonicity for stretches of H, and otherwise harmonic) are a median 0.6% off, or 12 cm⁻¹, with 12 too high. 30 are within 6%, and the worst is 7% off. Of 23 differences of 20 cm⁻¹ or more between like bands, 23 have the right sign, and their median error is 30%. That passed our marks, which were a median of 2.5%, nine in ten within 6%, four signs in five, and differences to 50%."], "members": [{"member": "at the two atoms of one dimer (bare Ge and bare Ge)", "note": "Here it's the mean O–H stretch of OH on Ge.", "r²SCAN+rVV10": 3780.0, "rev-vdW-DF2": 3653.0, "PBEsol": 3685.0}, {"member": "at the two atoms of one dimer (bare Si and bare Ge)", "note": "Here it's the mean O–H stretch of OH on Si.", "r²SCAN+rVV10": 3813.0, "rev-vdW-DF2": 3673.0, "PBEsol": 3711.0}], "agreement": {"margin": 10.0, "all methods": {"on_each_member's_sign": {"agree": 2, "disagree": 0}, "on_each_pair's_order": {"agree": 1, "disagree": 0}}, "rev-vdW-DF2 against r²SCAN+rVV10": {"on_each_member's_sign": {"agree": 2, "disagree": 0}, "on_each_pair's_order": {"agree": 1, "disagree": 0}, "mean_difference": -134.0, "mean_absolute_difference_as_percent_of_the_mean_size": 3.5, "mean_absolute_difference_in_changes_between_members_as_percent_of_their_mean_size": 39.4}, "PBEsol against r²SCAN+rVV10": {"on_each_member's_sign": {"agree": 2, "disagree": 0}, "on_each_pair's_order": {"agree": 1, "disagree": 0}, "mean_difference": -98.5, "mean_absolute_difference_as_percent_of_the_mean_size": 2.6, "mean_absolute_difference_in_changes_between_members_as_percent_of_their_mean_size": 21.2}}}, {"quantity": "the harmonic wavenumber of the highest heavy-atom stretch of OH on A, after the step, in cm⁻¹", "methods_and_checks": ["Plane-wave PAW DFT on slabs in VASP 6.6.1, with each method's force constants at its own minimum, for the atoms around the named group alone. In the quantity's name, M stands for an added group's central atom, A for one of the face's own atoms other than C, N, O or a chalcogen, and Hal for a halogen. A mean is over r²SCAN+rVV10's modes of that motion, by our code's assignment, whatever their phase or intensity, so neither it nor a highest mode need be where a member's band peaks. The other methods' modes are matched to those. Anharmonicity, which these values lack, lowers a stretch of H by about 4%, or more if it's hydrogen-bonded. Against 31 measured bands of groups on semiconductors, r²SCAN+rVV10's wavenumbers (with anharmonicity for stretches of H, and otherwise harmonic) are a median 0.6% off, or 12 cm⁻¹, with 12 too high. 30 are within 6%, and the worst is 7% off. Of 23 differences of 20 cm⁻¹ or more between like bands, 23 have the right sign, and their median error is 30%. That passed our marks, which were a median of 2.5%, nine in ten within 6%, four signs in five, and differences to 50%."], "members": [{"member": "at the two atoms of one dimer (bare Ge and bare Ge)", "note": "Here it's the highest heavy-atom stretch of OH on Ge.", "r²SCAN+rVV10": 643.0, "rev-vdW-DF2": 608.0, "PBEsol": 627.0}, {"member": "at the two atoms of one dimer (bare Si and bare Ge)", "note": "Here it's the highest heavy-atom stretch of OH on Si.", "r²SCAN+rVV10": 884.0, "rev-vdW-DF2": 851.0, "PBEsol": 857.0}], "agreement": {"margin": 10.0, "all methods": {"on_each_member's_sign": {"agree": 2, "disagree": 0}, "on_each_pair's_order": {"agree": 1, "disagree": 0}}, "rev-vdW-DF2 against r²SCAN+rVV10": {"on_each_member's_sign": {"agree": 2, "disagree": 0}, "on_each_pair's_order": {"agree": 1, "disagree": 0}, "mean_difference": -34.0, "mean_absolute_difference_as_percent_of_the_mean_size": 4.5, "mean_absolute_difference_in_changes_between_members_as_percent_of_their_mean_size": 0.8}, "PBEsol against r²SCAN+rVV10": {"on_each_member's_sign": {"agree": 2, "disagree": 0}, "on_each_pair's_order": {"agree": 1, "disagree": 0}, "mean_difference": -21.5, "mean_absolute_difference_as_percent_of_the_mean_size": 2.8, "mean_absolute_difference_in_changes_between_members_as_percent_of_their_mean_size": 4.6}}}]}